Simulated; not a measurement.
{"formula": "RaFeRuO6", "space_group": "P312", "property": "effective masses", "method": {"name": "r²SCAN+U without spin–orbit coupling or phonons, as the bare bands' conductivity masses, averaged over each edge's carriers at 300 K", "program": "The DFT code and BoltzTraP2 26.3.1", "known_error": "We have no test on magnets or on bands as narrow as its electrons', whose masses depend strongly on the functional and the U, and whose real carriers often hop as small polarons."}, "notes": ["A carrier's mass is the harmonic mean over directions.", "The distance to the next band is the least at one k-point, among the states within 0.1 eV of the edge.", "Spin–orbit coupling on its heavy atoms can change the masses markedly.", "The moments are held in their order, which a real crystal may have lost at 300 K. Another order, even of nearly the same energy, can halve or double a heavy mass.", "Values are capped at 50 mₑ. A heavier mass is only rough, and the interpolation's noise can make it far too light.", "These masses can depend strongly on the U, and with the same U two codes differed by a quarter in one of our tests. Real carriers in such a crystal may hop as small polarons, which are left out.", "The remaining notes are on the crystal's structure and ground state.", "Nearly all the compounds of Ra from which the hull is built are copies of like elements' compounds, so a missing competing phase is likelier than usual.", "The magnetic orders were compared without spin–orbit coupling, which is strong on Ru, and can change which is lowest.", "r²SCAN+U can choose the wrong magnetic order, or give one to a crystal that really has none."], "caution": "Some of these results are doubtful; see the notes after them.", "structure": {"cell": {"a": 5.105, "c": 5.864}, "sites": [["Ra", "1a", 0, 0, 0], ["Fe", "1d", "1/3", "2/3", 0.5], ["Ru", "1f", "2/3", "1/3", 0.5], ["O", "6l", 0.0114, 0.3945, 0.6796]], "relaxed_in": "r²SCAN+U (U = 2.5 eV on Fe)", "starting_structure": "a guess, made by putting other elements into another crystal's structure, with its cell estimated from like compounds, by learned potentials and a fit to DFT's volumes"}, "values": {"electron_mass_mₑ": 4.7, "electron_masses_by_direction_mₑ": {"in the ab plane": 3.1, "along c": "over 50"}, "electron_density_of_states_mass_mₑ": 7.4, "effective_density_of_conduction_states_at_300_K_per_cm3": 5.1e+20, "distance_to_the_next_conduction_band_of_its_spin_eV": 0.27, "hole_mass_mₑ": 1.8, "hole_masses_by_direction_mₑ": {"in the ab plane": 1.2, "along c": "over 50"}, "hole_density_of_states_mass_mₑ": 3.6, "effective_density_of_valence_states_at_300_K_per_cm3": 1.7e+20, "distance_to_the_next_valence_band_of_its_spin_eV": 0.63}, "ground_state": {"method": "r²SCAN+U", "program": "dft", "energy_above_hull_meV_per_atom": 78, "magnetic_order": "antiferromagnetic"}, "notes_on_the_results": {"notes": ["Electrons: 3.11 mₑ in the ab plane and 630 along c, with a harmonic mean of 4.65. Their density-of-states mass, with all bands and valleys, is 7.42 mₑ. At the edge's own wavevector, the next band of its spin lies 0.41 eV higher. Among the states within 0.1 eV of the edge, that vertical distance falls to about 0.27 eV.", "Holes: 1.22 mₑ in the ab plane and 82 along c, with a harmonic mean of 1.82. Their density-of-states mass, with all bands and valleys, is 3.60 mₑ. At the edge's own wavevector, the next band of its spin lies 0.70 eV lower. Among the states within 0.1 eV of the edge, that vertical distance falls to about 0.63 eV.", "The gap of these bands, 0.38 eV, is well under HSE06's, 1.50, but HSE06 can overstate the gaps of such compounds, so either may be the nearer.", "The real crystal may be a metal, without these band edges.", "The magnetic cell is twice as large as the crystal's primitive cell. That folds the bands, so the next band can be the same one, brought from another wavevector.", "The remaining notes are on the crystal's structure and ground state.", "The crystal has moments on Ru, which has no U, and in our tests on such compounds the gap in r²SCAN+U was typically a third of HSE06's."]}, "run_times": {"this_property": ["r²SCAN+U single point with band energies, 6 runs (18 atoms, 256 k-points, spin-polarised): from 23 s (bands at 35 k-points) to 3.8 min (bands at 320 k-points) on 16 vCPUs, summing to 10 min.", "BoltzTraP2, band interpolation and Boltzmann transport (18 atoms, 8 bands, 126 irreducible k-points): 6 s on 4 vCPUs (Intel Xeon).", "Together these used 2.8 vCPU-hours."]}}